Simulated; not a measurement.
{"material": "phosphorene on HfS₃", "family": "stacked monolayers of unlike semiconductors", "design": {"first": "HfS3", "second": "phosphorene"}, "what": "The band offsets of one monolayer on another. The barrier for an electron is the second sheet's conduction edge less the first's, and for a hole the first's valence edge less the second's. Where a sheet's two faces are of different elements, the one named last faces the other sheet. A polar sheet's free structure may be given either way up. No sheet's stability was tested. Structures are Cartesian, in Å.", "method": "Each free sheet is relaxed in r²SCAN+rVV10 within its structure type, after a rough relaxation in PBEsol. Its band edges against the vacuum are HSE06's, with r²SCAN's shift by spin–orbit coupling. A slightly strained common cell, relaxed in r²SCAN+rVV10, adds the dipole that joining makes. It stands for a twisted or incommensurate stack, on which the spacing and binding depend. The sheets' mixing of states and screening of each other are left out, as are excitons, and an alloy is one ordered cell. All is in VASP, without spin polarisation.", "check_against_measurements": {"summary": "No barrier for electrons was scored against a measurement in this family. Five between dichalcogenides of Mo, W or Pt were missed by 0.07 eV on average (Baranowski 2017, Li 2021, Catanzaro 2023, Zhao 2024, Zhang 2025). The one that was found for another sheet, from MoS₂ into BN, is converted from two measurements for holes that disagree (Xing 2020, Huberich 2026), and the calculation is 1.3 eV under their mean. The barrier for holes failed its check, mostly through doubtful measurements that it missed by up to 2.8 eV, as from WSe₂ into SnS₂ (Zribi 2019). It was 0.4 to 0.5 eV too small into BN from three dichalcogenides (Ulstrup 2019, Sushko 2020, Magorrian 2022), and 0.4 too large from MoSe₂ into PbI₂ (Xiao 2020). From WS₂ into GaS it is 0.97 eV, against 0.58 for stoichiometric GaS and 0.92 for a sulphur-poor film (Lu 2021). The least change below is a guess from those misses. No binding energy was checked.", "properties": {"barrier for electrons": {"bar": "unchecked", "least_change_taken_as_resolved": "0.6 eV"}}, "failed": {"barrier for holes": "an error in a change of 1.12 eV, against a bar of 0.35 and 1.07 for predicting no change, mostly through three doubtful measurements among nine"}}, "first": {"name": "HfS3", "formula": "HfS3", "structure_type": "chains of trigonal prisms, like ZrSe₃", "edges_against_the_facing_vacuum_eV": {"r2SCAN": {"valence": -6.212, "conduction": -4.74}, "HSE06": {"valence": -6.55, "conduction": -4.603}, "HSE06_with_spin_orbit_shift": {"valence": -6.542, "conduction": -4.604}}, "edges_in_this_cell's_zone": ["0.25 Å⁻¹ from Γ", "Γ"], "gap_eV": 1.937, "least_direct_gap_eV": 1.941, "vacuum_rise_from_far_to_facing_side_eV": 0.0, "before_relaxing": {"symbols": ["Hf", "Hf", "S", "S", "S", "S", "S", "S"], "cell": [[3.627681, 0.0, 0.0], [0.0, 5.182528, 0.0], [0.0, 0.0, 19.890601]], "positions": [[2.720761, 0.718521, 11.319666], [0.90692, 3.279243, 8.570935], [0.90692, 4.841576, 12.849191], [0.90692, 0.702165, 9.474437], [2.720761, 3.295599, 10.416165], [0.90692, 1.742153, 12.890601], [2.720761, 2.255611, 7.0], [2.720761, 4.338716, 7.041411]]}, "relaxed": {"symbols": ["Hf", "Hf", "S", "S", "S", "S", "S", "S"], "cell": [[3.589597, 0.0, 0.0], [0.0, 5.108571, 0.0], [0.0, 0.0, 19.871308]], "positions": [[2.692198, 0.693097, 11.312253], [0.897399, 3.247617, 8.559054], [0.897399, 4.76112, 12.862485], [0.897399, 0.693672, 9.459936], [2.692198, 3.247043, 10.411372], [0.897399, 1.72512, 12.871308], [2.692198, 2.215595, 7.0], [2.692198, 4.288166, 7.008822]]}}, "second": {"name": "phosphorene", "formula": "P", "structure_type": "puckered, like black phosphorus", "edges_against_the_facing_vacuum_eV": {"r2SCAN": {"valence": -5.189, "conduction": -4.121}, "HSE06": {"valence": -5.442, "conduction": -3.887}, "HSE06_with_spin_orbit_shift": {"valence": -5.441, "conduction": -3.887}}, "edges_in_this_cell's_zone": ["0.09 Å⁻¹ from Γ", "Γ"], "gap_eV": 1.554, "least_direct_gap_eV": 1.555, "vacuum_rise_from_far_to_facing_side_eV": 0.0, "before_relaxing": {"symbols": ["P", "P", "P", "P"], "cell": [[3.2956, 0.0, 0.0], [0.0, 4.5368, 0.0], [0.0, 0.0, 16.0972]], "positions": [[0.0, 0.362944, 9.0972], [1.6478, 1.905456, 9.0972], [1.6478, 2.631344, 7.0], [0.0, -0.362944, 7.0]]}, "relaxed": {"symbols": ["P", "P", "P", "P"], "cell": [[3.280529, 0.0, 0.0], [0.0, 4.582374, 0.0], [0.0, 0.0, 16.082284]], "positions": [[0.0, 0.414175, 9.082284], [1.640265, 1.877012, 9.082284], [1.640265, 2.705361, 7.0], [0.0, 4.168199, 7.0]]}}, "alignment": "type II, with electrons in HfS₃ and holes in phosphorene, 0.74 eV apart", "barriers_from_first_into_second_eV": {"electron": 0.813, "hole": -1.196}, "stack": {"principal_strains": [[0.0021, -0.0011], [0.0011, -0.0021]], "spacing_A": 3.455, "rigid_binding_meV_per_A2": 17.4, "rise_of_second_sheet_by_the_dipole_eV": 0.096, "before_relaxing": {"symbols": ["Hf", "Hf", "S", "S", "S", "S", "S", "S", "Hf", "Hf", "S", "S", "S", "S", "S", "S", "Hf", "Hf", "S", "S", "S", "S", "S", "S", "Hf", "Hf", "S", "S", "S", "S", "S", "S", "Hf", "Hf", "S", "S", "S", "S", "S", "S", "Hf", "Hf", "S", "S", "S", "S", "S", "S", "Hf", "Hf", "S", "S", "S", "S", "S", "S", "Hf", "Hf", "S", "S", "S", "S", "S", "S", "Hf", "Hf", "S", "S", "S", "S", "S", "S", "P", "P", "P", "P", "P", "P", "P", "P", "P", "P", "P", "P", "P", "P", "P", "P", "P", "P", "P", "P", "P", "P", "P", "P", "P", "P", "P", "P", "P", "P", "P", "P", "P", "P", "P", "P", "P", "P", "P", "P", "P", "P", "P", "P"], "cell": [[10.842744, 0.0, 0.0], [-0.102877, 15.235985, 0.0], [0.0, 0.0, 25.364592]], "positions": [[4.496496, 10.774087, 11.312253], [7.502875, 11.620453, 8.559054], [8.933974, 11.118906, 12.862485], [5.087983, 12.466784, 9.459936], [6.911388, 9.927756, 10.411372], [6.063273, 12.124981, 12.871308], [5.936099, 10.269559, 7.0], [7.895826, 9.582747, 7.008822], [9.326924, 9.0812, 11.312253], [1.49056, 9.927566, 8.559054], [2.921658, 9.426019, 12.862485], [9.918411, 10.773897, 9.459936], [0.899073, 8.234869, 10.411372], [0.050957, 10.432094, 12.871308], [10.766527, 8.576672, 7.0], [1.88351, 7.88986, 7.008822], [3.314608, 7.388313, 11.312253], [6.320988, 8.234679, 8.559054], [7.752086, 7.733132, 12.862485], [3.906095, 9.08101, 9.459936], [5.729501, 6.541981, 10.411372], [4.881385, 8.739207, 12.871308], [4.754211, 6.883785, 7.0], [6.713938, 6.196972, 7.008822], [8.145036, 5.695425, 11.312253], [0.308672, 6.541792, 8.559054], [1.73977, 6.040244, 12.862485], [8.736523, 7.388123, 9.459936], [10.559929, 4.849094, 10.411372], [9.711813, 7.046319, 12.871308], [9.584639, 5.190897, 7.0], [0.701623, 4.504085, 7.008822], [2.13272, 4.002538, 11.312253], [5.1391, 4.848905, 8.559054], [6.570198, 4.347357, 12.862485], [2.724208, 5.695235, 9.459936], [4.547613, 3.156207, 10.411372], [3.699497, 5.353432, 12.871308], [3.572324, 3.49801, 7.0], [5.532051, 2.811198, 7.008822], [6.963148, 2.309651, 11.312253], [9.969528, 3.156017, 8.559054], [0.557882, 2.65447, 12.862485], [7.554636, 4.002348, 9.459936], [9.378041, 1.46332, 10.411372], [8.529925, 3.660545, 12.871308], [8.402752, 1.805123, 7.0], [10.362479, 1.118311, 7.008822], [0.950832, 0.616764, 11.312253], [3.957212, 1.46313, 8.559054], [5.38831, 0.961583, 12.862485], [1.54232, 2.309461, 9.459936], [3.262848, 15.006418, 10.411372], [2.517609, 1.967658, 12.871308], [2.390436, 0.112236, 7.0], [4.247286, 14.661408, 7.008822], [5.678383, 14.159862, 11.312253], [8.684763, 15.006228, 8.559054], [10.115861, 14.504681, 12.862485], [6.372748, 0.616574, 9.459936], [8.093276, 13.31353, 10.411372], [7.348037, 0.274771, 12.871308], [7.117987, 13.655333, 7.0], [9.077714, 12.968521, 7.008822], [10.508811, 12.466974, 11.312253], [2.672447, 13.313341, 8.559054], [4.103546, 12.811793, 12.862485], [0.257555, 14.159671, 9.459936], [2.080961, 11.620643, 10.411372], [1.232845, 13.817868, 12.871308], [1.105671, 11.962446, 7.0], [3.065398, 11.275634, 7.008822], [9.953981, 5.334787, 16.282308], [7.850371, 4.70084, 16.282308], [7.499074, 3.949698, 18.364592], [8.361928, 1.930661, 18.364592], [8.010631, 1.179518, 16.282308], [5.90702, 0.545572, 16.282308], [5.452846, 15.030415, 18.364592], [6.3157, 13.011377, 18.364592], [8.930868, 10.875145, 16.282308], [6.827257, 10.241198, 16.282308], [6.47596, 9.490057, 18.364592], [7.338814, 7.471019, 18.364592], [6.987517, 6.719876, 16.282308], [4.883906, 6.08593, 16.282308], [4.53261, 5.334788, 18.364592], [5.395463, 3.31575, 18.364592], [5.044166, 2.564608, 16.282308], [2.940556, 1.930661, 16.282308], [2.589259, 1.179519, 18.364592], [3.349236, 14.396467, 18.364592], [5.964403, 12.260235, 16.282308], [3.860792, 11.626288, 16.282308], [3.509496, 10.875146, 18.364592], [4.37235, 8.856109, 18.364592], [4.021053, 8.104966, 16.282308], [1.917442, 7.471019, 16.282308], [1.566145, 6.719878, 18.364592], [2.428999, 4.70084, 18.364592], [2.077702, 3.949697, 16.282308], [10.816835, 3.315751, 16.282308], [10.465538, 2.564609, 18.364592], [0.485649, 0.545571, 18.364592], [10.874218, 15.030414, 16.282308], [8.770607, 14.396467, 16.282308], [8.419311, 13.645325, 18.364592], [9.282165, 11.626288, 18.364592], [2.997939, 13.645324, 16.282308], [0.894328, 13.011378, 16.282308], [0.543031, 12.260236, 18.364592], [1.405885, 10.241198, 18.364592], [1.054588, 9.490056, 16.282308], [9.793721, 8.856109, 16.282308], [9.442425, 8.104967, 18.364592], [10.305278, 6.08593, 18.364592]]}, "relaxed": {"symbols": ["Hf", "Hf", "S", "S", "S", "S", "S", "S", "Hf", "Hf", "S", "S", "S", "S", "S", "S", "Hf", "Hf", "S", "S", "S", "S", "S", "S", "Hf", "Hf", "S", "S", "S", "S", "S", "S", "Hf", "Hf", "S", "S", "S", "S", "S", "S", "Hf", "Hf", "S", "S", "S", "S", "S", "S", "Hf", "Hf", "S", "S", "S", "S", "S", "S", "Hf", "Hf", "S", "S", "S", "S", "S", "S", "Hf", "Hf", "S", "S", "S", "S", "S", "S", "P", "P", "P", "P", "P", "P", "P", "P", "P", "P", "P", "P", "P", "P", "P", "P", "P", "P", "P", "P", "P", "P", "P", "P", "P", "P", "P", "P", "P", "P", "P", "P", "P", "P", "P", "P", "P", "P", "P", "P", "P", "P", "P", "P"], "cell": [[10.842744, 0.0, 0.0], [-0.102877, 15.235985, 0.0], [0.0, 0.0, 25.41517]], "positions": [[4.494764, 10.770836, 11.311613], [7.503303, 11.620128, 8.560133], [8.932457, 11.119499, 12.854329], [5.085219, 12.466575, 9.457883], [6.910714, 9.927342, 10.413379], [6.062509, 12.121014, 12.85952], [5.938854, 10.269694, 7.000636], [7.895783, 9.584982, 7.009849], [9.326547, 9.078955, 11.311868], [1.490735, 9.927136, 8.559797], [2.926464, 9.422329, 12.87621], [9.91835, 10.77301, 9.457189], [0.898446, 8.234919, 10.413211], [0.045576, 10.433161, 12.878472], [10.767428, 8.575286, 7.0], [1.88184, 7.891735, 7.007467], [3.312851, 7.387803, 11.314359], [6.321411, 8.234346, 8.560371], [7.758079, 7.737998, 12.865694], [3.905082, 9.080004, 9.457758], [5.72793, 6.543263, 10.414621], [4.882332, 8.737251, 12.870706], [4.754033, 6.884737, 7.001746], [6.709353, 6.19731, 7.007788], [8.145259, 5.697139, 11.314669], [0.309008, 6.541426, 8.560098], [1.738154, 6.035314, 12.865327], [8.736541, 7.385903, 9.458029], [10.559588, 4.848998, 10.414501], [9.710722, 7.046519, 12.875979], [9.585118, 5.190285, 7.000791], [0.698379, 4.504145, 7.007104], [2.131946, 4.004779, 11.311129], [5.138662, 4.849281, 8.560635], [6.573489, 4.348858, 12.870937], [2.723209, 5.694644, 9.458768], [4.549549, 3.156752, 10.414962], [3.693882, 5.352623, 12.873283], [3.572688, 3.496926, 7.000732], [5.529072, 2.81171, 7.007837], [6.963597, 2.312519, 11.313141], [9.969824, 3.156186, 8.560038], [0.561517, 2.650629, 12.863511], [7.553655, 4.001916, 9.458378], [9.378088, 1.464857, 10.41571], [8.528926, 3.661752, 12.876538], [8.404145, 1.802925, 7.000524], [10.36053, 1.117274, 7.008172], [0.95189, 0.619806, 11.307535], [3.957298, 1.463691, 8.560487], [5.38909, 0.961873, 12.860214], [1.54269, 2.309157, 9.456657], [3.262567, 15.006049, 10.413596], [2.520001, 1.96971, 12.860336], [2.391391, 0.111661, 7.000771], [4.246028, 14.663564, 7.007996], [5.677302, 14.159766, 11.307704], [8.685276, 15.006619, 8.560824], [10.119192, 14.502161, 12.859552], [6.372554, 0.616961, 9.459898], [8.093759, 13.312474, 10.41297], [7.342641, 0.269921, 12.872906], [7.119733, 13.654228, 7.001522], [9.076832, 12.97184, 7.008876], [10.508084, 12.464211, 11.309627], [2.672721, 13.313488, 8.559901], [4.108998, 12.81364, 12.865667], [0.256232, 14.158504, 9.459778], [2.080424, 11.62063, 10.414348], [1.23401, 13.825561, 12.86732], [1.107885, 11.962117, 7.001345], [3.065114, 11.278006, 7.007904], [9.955365, 5.334133, 16.320048], [7.848943, 4.699858, 16.326068], [7.498801, 3.950402, 18.409814], [8.365166, 1.932555, 18.407259], [8.01258, 1.185151, 16.319456], [5.907883, 0.539542, 16.327401], [5.451014, 15.029124, 18.410689], [6.316946, 13.010497, 18.413171], [8.933692, 10.880682, 16.332172], [6.828331, 10.239312, 16.314322], [6.474774, 9.489101, 18.402523], [7.340428, 7.471218, 18.408089], [6.988357, 6.721861, 16.324453], [4.884571, 6.085463, 16.323023], [4.531889, 5.336218, 18.408116], [5.395536, 3.317163, 18.40419], [5.043921, 2.564904, 16.315854], [2.937573, 1.925358, 16.330487], [2.591046, 1.181551, 18.414857], [3.34652, 14.394755, 18.408773], [5.967599, 12.26444, 16.329042], [3.862305, 11.624589, 16.318944], [3.507525, 10.876079, 18.40599], [4.370758, 8.856287, 18.408992], [4.020836, 8.107441, 16.32609], [1.917004, 7.470112, 16.322613], [1.566459, 6.719395, 18.406617], [2.42887, 4.700262, 18.402309], [2.07595, 3.948684, 16.315959], [10.812204, 3.310621, 16.327269], [10.468674, 2.56626, 18.41318], [0.486654, 0.545074, 18.408517], [0.032684, 15.032916, 16.321337], [8.767599, 14.393549, 16.317925], [8.41948, 13.648023, 18.407531], [9.282834, 11.629052, 18.41517], [2.997925, 13.649862, 16.320595], [0.892716, 13.006938, 16.321522], [0.544727, 12.260547, 18.408031], [1.404182, 10.23888, 18.410122], [1.058201, 9.492194, 16.322533], [9.792997, 8.85784, 16.318047], [9.443727, 8.103059, 18.404807], [10.307057, 6.084127, 18.406452]]}}, "run_times": ["r²SCAN+rVV10 relaxation of a free sheet in VASP, on 9×6 k-points (8 atoms): 1,474 s on 16 vCPUs (AMD EPYC).", "r²SCAN and HSE06 bands of a free sheet in VASP, on 14×10 k-points (8 atoms): 429 s on 60 vCPUs (Intel Xeon).", "r²SCAN bands of a free sheet with spin–orbit coupling in VASP, on 14×10 k-points (8 atoms): 334 s on 60 vCPUs (AMD EPYC).", "r²SCAN+rVV10 relaxation of a free sheet in VASP, on 10×7 k-points (4 atoms): 327 s on 16 vCPUs (Intel Xeon).", "r²SCAN and HSE06 bands of a free sheet in VASP, on 14×10 k-points (4 atoms): 232 s on 16 vCPUs (AMD EPYC).", "r²SCAN bands of a free sheet with spin–orbit coupling in VASP, on 42×30 k-points (4 atoms): 852 s on 16 vCPUs (AMD EPYC).", "r²SCAN+rVV10 search for the stack's spacing in VASP, on 2×2 k-points (116 atoms): 3,543 s on 60 vCPUs (AMD EPYC).", "r²SCAN+rVV10 relaxation of the stack in VASP, on 2×2 k-points (116 atoms): 2,450 s on 60 vCPUs (AMD EPYC).", "r²SCAN+rVV10 energy and dipole of the stack in VASP, on 2×2 k-points (116 atoms): 1,413 s on 60 vCPUs (AMD EPYC).", "r²SCAN+rVV10 energy and dipole of the stack's lower sheet in VASP, on 2×2 k-points (72 atoms): 995 s on 60 vCPUs (AMD EPYC).", "r²SCAN+rVV10 energy and dipole of the stack's upper sheet in VASP, on 2×2 k-points (44 atoms): 323 s on 60 vCPUs (AMD EPYC)."]}